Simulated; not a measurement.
{"property": "core-level binding energies and their shifts (XPS)", "surface": "bare 4H-SiC(11-20)", "species": "GaMe3 (trimethylgallium), after a reaction on the surface. It is split into C2H6Ga (bonded to the surface's C) and CH3 (bonded to the surface's Si). Within the adsorbate 1 Ga–C bond opened.", "structure_from": "r²SCAN+rVV10 in our DFT code relaxed it, after a search with a learned potential. That search was for the whole adsorbate and met this product on the way, so other products may lie lower, and the barrier to it wasn't calculated. In that functional it lies at -3.31 eV from the clean slab and the free adsorbate.", "series": ["Core levels of the products of the adsorption of the compounds MMe3 on bare 4H-SiC(11-20), changing the central atom M", "Core levels of the products of the adsorption of GaMe3 on the bare nonpolar faces of hexagonal semiconductors, changing the compound"], "slab": "The slab was cut from the bulk crystal, with 7 atomic layers and a bare, relaxed back. The lowest 3 are held. The best arrangements from annealing with the learned potential PET-MAD-S were at most 0.01 eV lower in DFT. Here its cell has 56 Si, 59 C, Ga and 9 H in all, on 1.07 nm², which makes 0.93 of the added species per nm².", "definition": "A binding energy is the energy that takes one electron out of that atom's core shell, with the other electrons relaxed and the nuclei held, as in the main line of an X-ray photoelectron spectrum (XPS). It counts from the clean face's vacuum level, with the substrate's own lines held where they are on the clean face, as spectra are aligned in practice. A measured spectrum counts from the sample's Fermi level, and so lies several eV lower, so it's the distances between the lines here, the substrate's included, that compare with one. A shift is this line less the other, so that a positive one is a higher binding energy. Its initial-state part is the change in the depth of the shell's Kohn–Sham level without a hole, and its final-state part is the rest, which is negative where the hole is better screened. Satellites, multiplets and vibrations are left out.", "method": "Plane-wave PAW DFT in VASP 6.6.1, in r²SCAN, HSE06 and PBEsol, all on that one structure, with a cutoff of 450 eV, real-space projectors, Gaussian smearing of 0.05 eV, a shifted 2×2 mesh, and the Coulomb kernel cut off across the vacuum. The PAW files are Si_GW, C, Ga_d and H. Each energy is the difference of two self-consistent total energies, with and without the hole (ΔSCF). The hole is spherical and has no spin, and the rest of the core is frozen. The runs have no spin. The electron leaves the slab. Our own classical correction turns the thin slab, with a hole in every cell, into a thick solid with one hole. It treats the hole as a charge in a layered dielectric (after Komsa and Pasquarello, Phys. Rev. Lett. 110, 095505, 2013), whose permittivity is the slab's own answer to a field in r²SCAN. With a hole the bands' fillings are held, with few or no empty bands, so VASP's warnings of too few bands and of their order are expected. The energy is minimised until a step gains under 3 meV, or for at most 16 steps (twice, if those still gain over 30), in PBEsol from the ground state's orbitals, and then in each other functional from the last one's. That aims at the state which grows out of the ground state, though where the hole pulls an empty level down, electrons can drift into it. HSE06 took one point of that mesh, plus r²SCAN's change from there to the whole mesh. Charges are Bader's, from critic2, and count the hole's own. They're only a rough guide to a shift, since a hole makes its atom's basin swell, and the border between two atoms of one element moves easily. So a species' gain of Bader electrons overstates what the hole draws from the slab, most of all where its atom is bonded to the surface. A bond here is a distance within about 0.4 Å of the sum of two covalent radii.", "scale": "The calculation gives only differences, so each functional is made to match one measured line of each element, which no shift depends on: Ga 2p3/2 at 1116.4 eV from the Fermi level in gallium (as given by the X-Ray Data Booklet), with HSE06 made to match r²SCAN on GaMe3 gas instead; C 1s at 290.84 eV in CH4 gas (as given by Wang and Chong, 2025); Si 2p3/2 at 107.1 eV in SiH4 gas (our estimate from the 107.3 eV that Ozaki et al., 2016 give for Si 2p, which we take for the doublet's centre). ", "known_errors": "Our lab check was on bare and ended faces of Si, Ge, diamond and SiC, small organic molecules on Si and Ge, and bare III–V faces. r²SCAN missed 31 measured shifts between two lines of one element in one sample by 0.12 eV on average, or 25% of their mean size (HSE06 by 0.12 eV and PBEsol by 0.14 eV), and by 0.6 at most, and had the right sign in 24 of the 25 of 0.2 eV or more. It missed 6 distances between lines of unlike elements by 0.17 eV on average, or 0.06% (HSE06 by 0.16 eV and PBEsol by 0.24 eV), and by 0.3 at most. In a change of those from one species or surface to another it missed by 0.23 eV, or 25% of the changes' mean size. That met our own marks. It had no case like this one, with such a species on this sort of substrate, so these values' errors may be larger. The scale of Ga is set in a metallic crystal, and carries over to other materials less well. On such scales r²SCAN's binding energies of gases were off from measurements by -0.1 to +0.1 eV for Sn, -1.2 to -0.3 eV for Ti, -1.1 to -0.3 eV for Cr, +0.3 to +0.4 eV for Fe and +0.2 to +0.9 eV for Co (at most 0.3%), and no other element was tested. A distance between such a line and another element's has that error too, and shifts between like compounds should be surer. On the molecules by which we chose the PAW files, r²SCAN's shifts differed on average from those of all-electron PySCF, whose whole core relaxes, by 0.04 eV for Ga (2%; 4 molecules; 0.29 eV in the final-state part alone), 0.05 eV for C (1%; 10 molecules; 0.03 eV in the final-state part alone) and 0.18 eV for Si (7%; 6 molecules; 0.11 eV in the final-state part alone). In tests on a few insulators and semiconductors, a line moved by 0.03 eV on average and 0.16 at most with the holes twice as far apart, at the same coverage (21 holes, in PBEsol); by 0.03 eV on average and 0.10 at most with a thicker slab (9 holes, in PBEsol); by 0.01 eV on average and 0.08 at most with a finer k-mesh (15 holes, in PBEsol); by 0.03 eV on average and 0.13 at most with a cutoff of 600 eV and exact projectors (9 holes, in r²SCAN). Between our thin slabs of one compound, the distance of the substrate's own lines from each other varies by up to about 0.4 eV (0.7 in SrTiO₃). No shift of a surface species from a free molecule was checked against measurements, and such a one also has the error of the face's vacuum level. The lines are for this coverage, and include the field of the species in the other cells. In three PBEsol tests outside metals, a quarter of the coverage moved a line by 0.14 to 0.37 eV, or 14 to 27% of the species' change to the vacuum level. A line also depends on its structure: bonds 0.02 Å shorter moved one molecule's Hf 4f by 0.22 eV.", "substrate": {"about": "Its own lines are of a hole on one atom near the clean slab's middle, which is only 5 Å under its outermost atoms, moved by their initial-state shifts to the mean of that element's atoms there.", "binding_energy_eV": {"Si 2p3/2": {"r²SCAN": 105.53, "HSE06": 105.56, "PBEsol": 105.57}, "C 1s": {"r²SCAN": 287.81, "HSE06": 287.9, "PBEsol": 288.1}}, "standard_deviation_of_those_atoms'_levels_in_r²SCAN_eV": {"Si": 0.1, "C": 0.08}, "electronic_permittivity_in_the_slab's_middle_in_r²SCAN": 7.4, "change_of_the_vacuum_level_from_the_clean_face's_in_r²SCAN_eV": -0.67}, "lines": [{"line": "Ga 2p3/2", "atom": "Ga1", "which_is": "Ga in C2H6Ga, bonded to 2 C, and to C of the surface", "atoms_like_it_with_itself": 1, "bond_lengths_ang": {"C": [1.97, 1.98], "surface C": [2.01]}, "height_over_the_clean_face's_outermost_heavy_atom_ang": 1.5, "binding_energy_eV": {"r²SCAN": 1122.66, "HSE06": 1122.68, "PBEsol": 1122.49}, "shifts": [{"from": "free GaMe3's Ga bonded to 3 C", "eV": {"r²SCAN": -0.5, "HSE06": -0.47, "PBEsol": -0.58}, "initial-state_part_in_r²SCAN_eV": 1.54, "final-state_part_in_r²SCAN_eV": -2.04}], "in_r²SCAN": {"bader_charge_without_and_with_the_hole_e": [1.21, 1.37], "species'_gain_of_bader_electrons_with_the_hole": 0.47, "correction_for_the_hole's_images_already_included_eV": 3.1}}, {"line": "C 1s", "atom": "C2", "which_is": "C in CH3, bonded to 3 H, and to Si of the surface", "atoms_like_it_with_itself": 1, "bond_lengths_ang": {"H": [1.09, 1.09, 1.1], "surface Si": [1.87]}, "height_over_the_clean_face's_outermost_heavy_atom_ang": 1.7, "binding_energy_eV": {"r²SCAN": 288.71, "HSE06": 288.71, "PBEsol": 288.77}, "shifts": [{"from": "the substrate's own line", "eV": {"r²SCAN": 0.9, "HSE06": 0.81, "PBEsol": 0.67}, "initial-state_part_in_r²SCAN_eV": -0.38, "final-state_part_in_r²SCAN_eV": 1.28}, {"from": "free GaMe3's C bonded to 3 H and Ga", "eV": {"r²SCAN": -0.87, "HSE06": -0.89, "PBEsol": -0.9}, "initial-state_part_in_r²SCAN_eV": 0.62, "final-state_part_in_r²SCAN_eV": -1.49}], "in_r²SCAN": {"bader_charge_without_and_with_the_hole_e": [-0.79, -1.42], "species'_gain_of_bader_electrons_with_the_hole": 0.23, "correction_for_the_hole's_images_already_included_eV": 3.18}}, {"line": "C 1s", "atom": "C3", "which_is": "C in C2H6Ga, bonded to 3 H and Ga", "atoms_like_it_with_itself": 2, "bond_lengths_ang": {"H": [1.09, 1.09, 1.1], "Ga": [1.97]}, "height_over_the_clean_face's_outermost_heavy_atom_ang": 2.4, "binding_energy_eV": {"r²SCAN": 289.0, "HSE06": 289.01, "PBEsol": 289.07}, "shifts": [{"from": "the substrate's own line", "eV": {"r²SCAN": 1.19, "HSE06": 1.11, "PBEsol": 0.97}, "initial-state_part_in_r²SCAN_eV": 0.2, "final-state_part_in_r²SCAN_eV": 0.99}, {"from": "free GaMe3's C bonded to 3 H and Ga", "eV": {"r²SCAN": -0.58, "HSE06": -0.59, "PBEsol": -0.61}, "initial-state_part_in_r²SCAN_eV": 1.21, "final-state_part_in_r²SCAN_eV": -1.79}], "in_r²SCAN": {"bader_charge_without_and_with_the_hole_e": [-0.4, -1.25], "species'_gain_of_bader_electrons_with_the_hole": 0.26, "range_of_the_like_atoms'_initial-state_shifts_from_this_one_eV": [0.0, 0.12], "correction_for_the_hole's_images_already_included_eV": 3.3}}, {"line": "Si 2p3/2", "atom": "Si4", "which_is": "surface Si bonded to 3 C, and to C of the species", "atoms_like_it_with_itself": 1, "bond_lengths_ang": {"C": [1.83, 1.9, 1.93], "species C": [1.87]}, "height_over_the_clean_face's_outermost_heavy_atom_ang": 0.1, "binding_energy_eV": {"r²SCAN": 105.15, "HSE06": 105.16, "PBEsol": 105.19}, "shifts": [{"from": "the substrate's own line", "eV": {"r²SCAN": -0.39, "HSE06": -0.4, "PBEsol": -0.38}, "initial-state_part_in_r²SCAN_eV": -0.63, "final-state_part_in_r²SCAN_eV": 0.24}], "in_r²SCAN": {"bader_charge_without_and_with_the_hole_e": [2.77, 1.79], "correction_for_the_hole's_images_already_included_eV": 2.95}}, {"line": "C 1s", "atom": "C5", "which_is": "surface C bonded to 3 Si, and to Ga of the species", "atoms_like_it_with_itself": 1, "bond_lengths_ang": {"Si": [1.82, 1.9, 1.9], "species Ga": [2.01]}, "height_over_the_clean_face's_outermost_heavy_atom_ang": 0.0, "binding_energy_eV": {"r²SCAN": 288.12, "HSE06": 288.22, "PBEsol": 288.39}, "shifts": [{"from": "the substrate's own line", "eV": {"r²SCAN": 0.31, "HSE06": 0.33, "PBEsol": 0.29}, "initial-state_part_in_r²SCAN_eV": 0.34, "final-state_part_in_r²SCAN_eV": -0.03}], "in_r²SCAN": {"bader_charge_without_and_with_the_hole_e": [-2.47, -2.22], "correction_for_the_hole's_images_already_included_eV": 2.95}}], "agreement_of_the_functionals": {"shifts_whose_sign_they_agree_on": 7, "shifts_whose_sign_they_disagree_on": 0, "their_mean_span": "0.10 eV, or 14% of the shifts' mean size"}, "clean_face's_top_atoms'_binding_energies_in_r²SCAN_eV": ["C bonded to 3 Si, 0.0 Å deep: 287.25", "Si bonded to 3 C, 0.3 Å deep: 105.29", "Si bonded to 4 C, 1.5 Å deep: 105.42", "C bonded to 4 Si, 1.5 Å deep: 287.97"], "structure": {"about": "In Å, with z along the outward normal. The atoms with lines are numbered, and the rest of the species and the slab's nearest atoms follow.", "cell_ang": [[10.652, 0.0, 0.0], [0.0, 10.068, 0.0], [0.0, 0.0, 23.0]], "atoms": ["Ga1 0.00 0.00 0.00", "C2 1.89 3.10 0.21", "C3 -1.41 1.06 0.87", "Si4 1.08 2.70 -1.43", "C5 1.08 0.81 -1.49", "C 0.47 -1.66 0.96", "H -0.26 -2.45 0.80", "H 0.36 -1.35 2.01", "H 1.48 -2.06 0.85", "H 1.21 2.76 1.00", "H 2.04 4.17 0.35", "H 2.85 2.59 0.33", "H -1.74 1.94 0.32", "H -2.26 0.45 1.17", "H -0.93 1.42 1.79", "Si 2.71 0.06 -1.78", "C -0.61 3.38 -1.61", "Si 0.23 0.19 -3.07", "C 2.00 3.31 -3.02", "Si 1.29 -2.47 -1.74", "C 1.10 -4.19 -1.52", "C 4.72 3.40 -1.61", "C 2.87 -1.67 -1.61", "Si -0.49 5.11 -1.76", "Si 8.02 0.10 -1.80", "C 9.13 0.84 -3.07", "Si -1.52 2.73 -3.03", "Si 2.00 -4.88 -2.99", "C 0.23 -1.70 -3.06", "C 1.13 0.81 -4.60", "C 3.79 0.83 -3.05", "Si 3.76 2.72 -3.03", "Si 1.12 2.70 -4.58", "C 6.45 0.85 -1.51", "C 8.22 -1.63 -1.59", "Si 6.29 2.59 -1.75"]}, "run_times": ["the ground state of a slab in VASP, in PBEsol and then r²SCAN, with its answer to a field (125 atoms): 565 s on 16 vCPUs (Intel Xeon).", "the ground state of a slab in VASP, in PBEsol and then r²SCAN and then HSE06 (125 atoms): 1,031 s on 16 vCPUs (Intel Xeon).", "a core hole of a slab in VASP, in PBEsol and then r²SCAN, 5 runs (125 atoms): 277 to 1,171 s each on 16 vCPUs (AMD EPYC, Intel Xeon).", "a core hole of a slab in VASP, in PBEsol and then r²SCAN and then HSE06, 5 runs (125 atoms): 698 to 1,135 s each on 16 vCPUs (AMD EPYC, Intel Xeon)."]}